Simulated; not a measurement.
{"material": "an amorphous solid of 66.8% SiO₂, 33.2% Li₂O by moles", "nominal_atomic_percent": {"Li": 22.13, "O": 55.6, "Si": 22.27}, "how_its_cells_were_made": "The learned potential PET-MAD-S 1.6 cooled 6 melts of about 100 atoms (starting temperature 3200 to 4200 K) at 89 to 120 K/ps, with its pressure corrected to DFT's, to 45% of their starting temperature, and then to 300 K in a few ps. VASP, in r²SCAN+rVV10 without spin, then relaxed each glass's atoms and volume at 0 K. Springs kept the hot anions from pairing. So fast a quench leaves more disorder than a real glass has, and the composition may really crystallise or unmix.", "cell": "Number 4 of 6. One cell's values scatter about the glass's.", "atoms_in_the_cell": {"Li": 22, "O": 55, "Si": 22}, "structure": {"method": "A learned potential's quench, last relaxed in r²SCAN+rVV10 by our DFT code.", "cubic_cell_side_angstrom": 10.478, "positions_angstrom": {"Li": [[7.86, 0.77, 10.16], [4.31, 7.46, 5.82], [5.26, 2.37, 1.01], [4.53, 1.66, 3.77], [2.44, 2.17, 0.31], [0.91, 0.22, 8.54], [4.46, 6.55, 3.28], [7.78, 0.33, 4.48], [3.47, 7.98, 8.1], [10.0, 6.34, 7.87], [10.22, 2.74, 0.56], [0.84, 5.37, 2.21], [2.89, 5.72, 9.76], [8.24, 8.78, 9.98], [7.41, 2.81, 3.77], [3.52, 9.09, 0.09], [8.86, 0.12, 2.38], [0.57, 4.74, 9.41], [6.79, 8.25, 3.89], [5.75, 9.57, 8.26], [6.41, 5.58, 5.12], [9.39, 2.53, 8.11]], "O": [[6.63, 4.56, 3.53], [9.17, 1.7, 3.54], [10.14, 7.35, 6.2], [8.1, 7.32, 7.67], [7.65, 7.14, 5.05], [6.18, 3.38, 9.08], [8.4, 9.48, 6.15], [3.96, 4.46, 8.12], [3.85, 9.79, 8.88], [1.86, 3.07, 7.15], [7.29, 9.77, 2.9], [3.5, 2.63, 1.83], [1.73, 5.1, 5.63], [0.55, 9.63, 2.2], [2.35, 0.41, 7.02], [8.14, 5.08, 9.73], [9.49, 7.24, 10.37], [3.53, 1.92, 8.78], [2.1, 3.82, 9.78], [6.52, 7.1, 9.7], [3.2, 10.29, 4.63], [0.74, 9.51, 5.46], [2.44, 7.73, 6.36], [8.6, 2.52, 9.91], [6.39, 0.9, 0.86], [0.97, 3.04, 2.85], [1.08, 7.51, 3.95], [10.27, 4.8, 0.73], [9.13, 10.17, 0.56], [3.91, 7.22, 10.25], [0.94, 9.09, 10.1], [7.54, 9.96, 8.65], [4.75, 0.04, 2.66], [9.83, 0.67, 7.8], [3.25, 3.2, 4.43], [5.05, 0.65, 6.97], [1.24, 6.56, 9.18], [6.34, 5.47, 7.48], [6.74, 3.81, 1.05], [4.34, 5.7, 5.04], [1.17, 1.38, 4.74], [2.95, 8.68, 2.46], [7.58, 1.4, 6.83], [10.27, 3.41, 5.27], [4.91, 8.24, 4.11], [5.67, 8.78, 0.99], [10.28, 4.52, 7.63], [5.62, 3.18, 6.53], [5.55, 6.18, 1.62], [0.92, 1.13, 0.26], [6.21, 1.5, 4.63], [2.62, 5.03, 3.07], [1.14, 7.18, 1.39], [5.4, 7.89, 7.42], [8.11, 5.98, 1.76]], "Si": [[0.23, 10.23, 0.65], [1.86, 0.16, 5.48], [1.38, 8.28, 2.57], [6.53, 6.99, 8.05], [3.06, 4.85, 4.73], [6.11, 1.67, 6.21], [0.74, 4.06, 6.44], [5.38, 7.3, 0.38], [0.05, 2.33, 4.07], [8.54, 7.83, 6.15], [7.47, 3.62, 10.05], [1.08, 7.92, 5.58], [2.6, 3.35, 2.9], [6.76, 5.11, 2.08], [9.03, 5.75, 0.44], [0.66, 7.49, 10.3], [3.99, 9.38, 3.54], [8.41, 0.08, 7.45], [5.52, 4.13, 7.81], [2.79, 3.34, 8.44], [6.16, 10.15, 1.83], [3.71, 0.54, 7.91]]}}, "density": {"method": "The volume that VASP's r²SCAN+rVV10 gave after the learned potential's quench.", "known_error": "It was 4% from the measured density (root mean square) in 45 oxide glasses and dense films.", "g_per_cm3": 2.38}, "thermal_conductivity": {"method": "Calculated by the harmonic theory of Allen and Feldman, in r²SCAN+rVV10 without spin, by our plane-wave PAW DFT code. That relaxed the cell's atoms again at its volume, to 0.003 eV/Å, and found its force constants by perturbation theory, at 500 eV and Γ. They were interpolated to 4×4×4 wavevectors, with the long-ranged forces of the Born charges. A mode's diffusivity sums its couplings to the others by the heat flux, and we gave that sum's delta function a Gaussian's standard deviation of 1.4 meV, which is four spacings of the lower half of the modes. The modes have Bose–Einstein statistics, and the structure is frozen at every temperature. Anharmonicity, the long free paths of sound waves, any electrons' heat and a film's interfaces are left out.", "known_error": "It usually reads low, and it failed its check on films. For about 55 bulk oxide glasses at room temperature, it gave a median 0.8 of the measured value, and 0.65 to 1.1 for eight in ten. About a quarter of those were measured as diffusivities, which we multiplied by our own heat capacities. For 19 oxide and nitride films the median was 0.8 too, but that range was 0.5 to 1.6, and it predicted the changes between one laboratory's films no better than assuming none. In–Zn and In–Ga–Zn oxides read 0.45 to 0.75, and no oxide of Hf or Zr could be checked. Other temperatures are nearly unchecked, and the cold values can be much lower still, as Si₃N₄'s was at 100 K.", "at_300_k_w_per_m_k": 0.994, "along_x_y_and_z_at_300_k_w_per_m_k": [1.04, 1.03, 0.906], "by_temperature_w_per_m_k": {"100 K": 0.449, "150 K": 0.657, "200 K": 0.807, "250 K": 0.915, "300 K": 0.994, "400 K": 1.1, "500 K": 1.16, "600 K": 1.2}}, "dielectric_response": {"method": "Perturbation theory in r²SCAN+rVV10 by our DFT code, on a shifted 2×2×2 mesh, with the ions' part from the harmonic modes at Γ. One soft mode can dominate that part in a cell.", "known_error": "These weren't themselves checked against measurements. In 356 oxide cells both constants were a median 2% above those of a method in VASP, whose static constant erred by about 25% against measured oxides. That one was 1.6 to 1.8 times too high for five of nine films with much La or Zr, and only 0.4 to 0.6 of the four highest measured constants, those of Nb₂O₅, SrTa₂O₆, LaLuO₃ and a bismuth borate.", "electronic_dielectric_constant": 2.4, "static_dielectric_constant": 7.2, "mean_born_charges_e": {"Li": 1.05, "O": -1.63, "Si": 3.02}}, "run_times": ["r²SCAN+rVV10 relaxation, perturbation theory with a field and Allen–Feldman sums in our DFT code (99 atoms): 329 s on 16 vCPUs (AMD EPYC)."]}